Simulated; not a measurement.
{"material": "amorphous Ge₀.₆Sc₀.₄O₁.₈ on GaN", "family": "amorphous insulators on GaN and silicon carbide", "design": {"channel": "GaN", "host": "Ge", "guest": "Sc", "share": 0.4, "nitrogen": 0}, "what": "one periodic stack of amorphous Ge₀.₆Sc₀.₄O₁.₈ and GaN(0001), with two interfaces", "formula": "Ga120Sc16Ge24H18N120O81", "method": "Quenched from the melt with the learned potential PET-MAD, and partly relaxed in r²SCAN with the channel's inner planes held. The barriers use this stack's line-up, HSE06 edges for the channel, and dielectric-dependent PBE0 edges for the vibrating glass. The channel is two mirrored halves, whose backs are capped with hydrogen and face each other across a gap.", "check_against_measurements": {"summary": "Barriers for holes were compared with 18 photoemission values from three groups, mostly of simple oxides on GaN. A change of insulator within one group's values was 0.63 eV off, against 1.03 eV for predicting no change, but among the metal oxides alone it was hardly better than predicting no change. Barriers for electrons failed the same check (1.6 eV off, no better than no change), and oxynitrides, the interface's own dipole and the other properties are unchecked.", "properties": {"barrier for holes": {"bar": "missed, with an error in a change of 0.63 eV, where 0.5 was allowed and predicting no change gives 1.03", "least_change_taken_as_resolved": "0.65 eV"}}, "failed": {"barrier for electrons": "an error in a change of 1.63 eV, against a bar of 0.50 and 1.60 for predicting no change"}}, "known_limit": "Against 12 measured cases on GaN and SiC, ten of this method's conduction edges were within about 0.8 eV, as often high as low. MgO's was about 3 eV too low, and that of an oxide of Al and Ti 1.5 eV too high. So a change in the barrier for electrons between insulators was no better than predicting none.", "caveats": ["By our own rule, a cell is partly crystallised if its cations' strongest Bragg peak is over half a perfect crystal's. Glassy ones have 0.15 to 0.4 of it, and some lie between.", "The hybrid's gaps of these glasses can miss those of real films by about 2 eV either way. Silica's is 9.9 eV against a measured 8.9 (Afanas'ev and Stesmans, 2000), and MgO's barriers on GaN are 2.3 eV for holes and 0.1 for electrons, against a measured 1.2 and 2.8 (Supardan and colleagues, 2019)."], "quench_ps": 13.8, "partly_crystallised": false, "strongest_bragg_peak_of_the_cations": 0.197, "barriers_ev": {"electrons": 1.253, "holes": 1.701}, "r2scan_gap_at_one_k_point_ev": 2.241, "largest_force_left_ev_angstrom": 0.191, "structure_from_learned_potential": {"lattice_angstrom": [[9.567, 5.524, 0.0], [-9.567, 5.524, 0.0], [0.0, 0.0, 45.784]], "sites_fractional": [["Ga", 0.0002, 0.5003, 0.6145], ["Ga", 0.165, 0.8305, 0.6094], ["Ga", 0.9961, 0.0005, 0.6101], ["Ga", 0.1679, 0.3366, 0.6108], ["Ga", 0.3343, 0.6681, 0.6114], ["Ga", 0.323, 0.1553, 0.6137], ["Ga", 0.4947, 0.4928, 0.6132], ["Ga", 0.6683, 0.8337, 0.613], ["Ga", 0.4983, 0.9946, 0.6142], ["Ga", 0.6614, 0.3335, 0.6128], ["Ga", 0.83, 0.6655, 0.6132], ["Ga", 0.833, 0.1652, 0.6132], ["N", 0.1642, 0.6616, 0.598], ["N", 0.3357, 0.998, 0.5982], ["N", 0.1643, 0.1672, 0.5981], ["N", 0.3349, 0.5006, 0.5984], ["N", 0.5026, 0.8332, 0.5984], ["N", 0.4917, 0.3254, 0.5995], ["N", 0.6601, 0.6613, 0.5994], ["N", 0.8303, 0.0009, 0.5974], ["N", 0.6647, 0.1662, 0.6006], ["N", 0.832, 0.4995, 0.5997], ["N", 0.9957, 0.8322, 0.5981], ["N", 0.9983, 0.3332, 0.599], ["Ga", 0.166, 0.665, 0.5558], ["Ga", 0.3348, 0.0006, 0.556], ["Ga", 0.1668, 0.1668, 0.5557], ["Ga", 0.3342, 0.5004, 0.5558], ["Ga", 0.5009, 0.8338, 0.5561], ["Ga", 0.4987, 0.3321, 0.5565], ["Ga", 0.6655, 0.666, 0.5565], ["Ga", 0.8325, 0.0003, 0.5555], ["Ga", 0.6662, 0.1662, 0.557], ["Ga", 0.8338, 0.5002, 0.5567], ["Ga", 0.9988, 0.8328, 0.5556], ["Ga", 0.9994, 0.3334, 0.5563], ["N", 0.0, 0.5, 0.5421], ["N", 0.1667, 0.8333, 0.5421], ["N", 0.0, 0.0, 0.5421], ["N", 0.1667, 0.3333, 0.5421], ["N", 0.3333, 0.6667, 0.5421], ["N", 0.3333, 0.1667, 0.5421], ["N", 0.5, 0.5, 0.5421], ["N", 0.6667, 0.8333, 0.5421], ["N", 0.5, 0.0, 0.5421], ["N", 0.6667, 0.3333, 0.5421], ["N", 0.8333, 0.6667, 0.5421], ["N", 0.8333, 0.1667, 0.5421], ["Ga", 0.0, 0.5, 0.4994], ["Ga", 0.1667, 0.8333, 0.4994], ["Ga", 0.0, 0.0, 0.4994], ["Ga", 0.1667, 0.3333, 0.4994], ["Ga", 0.3333, 0.6667, 0.4994], ["Ga", 0.3333, 0.1667, 0.4994], ["Ga", 0.5, 0.5, 0.4994], ["Ga", 0.6667, 0.8333, 0.4994], ["Ga", 0.5, 0.0, 0.4994], ["Ga", 0.6667, 0.3333, 0.4994], ["Ga", 0.8333, 0.6667, 0.4994], ["Ga", 0.8333, 0.1667, 0.4994], ["N", 0.1667, 0.6667, 0.4854], ["N", 0.3333, 1.0, 0.4854], ["N", 0.1667, 0.1667, 0.4854], ["N", 0.3333, 0.5, 0.4854], ["N", 0.5, 0.8333, 0.4854], ["N", 0.5, 0.3333, 0.4854], ["N", 0.6667, 0.6667, 0.4854], ["N", 0.8333, 1.0, 0.4854], ["N", 0.6667, 0.1667, 0.4854], ["N", 0.8333, 0.5, 0.4854], ["N", 0.0, 0.8333, 0.4854], ["N", 1.0, 0.3333, 0.4854], ["Ga", 0.1667, 0.6667, 0.4426], ["Ga", 0.3333, 1.0, 0.4426], ["Ga", 0.1667, 0.1667, 0.4426], ["Ga", 0.3333, 0.5, 0.4426], ["Ga", 0.5, 0.8333, 0.4426], ["Ga", 0.5, 0.3333, 0.4426], ["Ga", 0.6667, 0.6667, 0.4426], ["Ga", 0.8333, 1.0, 0.4426], ["Ga", 0.6667, 0.1667, 0.4426], ["Ga", 0.8333, 0.5, 0.4426], ["Ga", 0.0, 0.8333, 0.4426], ["Ga", 1.0, 0.3333, 0.4426], ["N", 0.0, 0.5, 0.4287], ["N", 0.1667, 0.8333, 0.4287], ["N", 0.0, 0.0, 0.4287], ["N", 0.1667, 0.3333, 0.4287], ["N", 0.3333, 0.6667, 0.4287], ["N", 0.3333, 0.1667, 0.4287], ["N", 0.5, 0.5, 0.4287], ["N", 0.6667, 0.8333, 0.4287], ["N", 0.5, 0.0, 0.4287], ["N", 0.6667, 0.3333, 0.4287], ["N", 0.8333, 0.6667, 0.4287], ["N", 0.8333, 0.1667, 0.4287], ["Ga", 0.0, 0.5, 0.3859], ["Ga", 0.1667, 0.8333, 0.3859], ["Ga", 0.0, 0.0, 0.3859], ["Ga", 0.1667, 0.3333, 0.3859], ["Ga", 0.3333, 0.6667, 0.3859], ["Ga", 0.3333, 0.1667, 0.3859], ["Ga", 0.5, 0.5, 0.3859], ["Ga", 0.6667, 0.8333, 0.3859], ["Ga", 0.5, 0.0, 0.3859], ["Ga", 0.6667, 0.3333, 0.3859], ["Ga", 0.8333, 0.6667, 0.3859], ["Ga", 0.8333, 0.1667, 0.3859], ["N", 0.1667, 0.6667, 0.3719], ["N", 0.3333, 1.0, 0.3719], ["N", 0.1667, 0.1667, 0.3719], ["N", 0.3333, 0.5, 0.3719], ["N", 0.5, 0.8333, 0.3719], ["N", 0.5, 0.3333, 0.3719], ["N", 0.6667, 0.6667, 0.3719], ["N", 0.8333, 1.0, 0.3719], ["N", 0.6667, 0.1667, 0.3719], ["N", 0.8333, 0.5, 0.3719], ["N", 0.0, 0.8333, 0.3719], ["N", 1.0, 0.3333, 0.3719], ["H", 0.3333, 1.0, 0.3497], ["H", 0.1667, 0.1667, 0.3497], ["H", 0.3333, 0.5, 0.3497], ["H", 0.5, 0.8333, 0.3497], ["H", 0.6667, 0.6667, 0.3497], ["H", 0.6667, 0.1667, 0.3497], ["H", 0.8333, 0.5, 0.3497], ["H", 0.0, 0.8333, 0.3497], ["H", 1.0, 0.3333, 0.3497], ["Ga", 0.0084, 0.504, 0.9975], ["Ga", 0.1573, 0.8298, 0.9999], ["Ga", 0.0058, 0.0124, 0.0001], ["Ga", 0.1697, 0.337, 0.0007], ["Ga", 0.3426, 0.6697, 0.9998], ["Ga", 0.3347, 0.1633, 0.001], ["Ga", 0.4997, 0.496, 0.0008], ["Ga", 0.6773, 0.829, 0.0002], ["Ga", 0.5089, 0.0041, 0.9964], ["Ga", 0.6694, 0.3415, 0.0007], ["Ga", 0.8469, 0.6851, 0.9973], ["Ga", 0.8364, 0.1726, 0.0021], ["N", 0.1739, 0.6702, 0.0131], ["N", 0.3341, 0.9929, 0.0122], ["N", 0.1722, 0.1723, 0.0142], ["N", 0.3363, 0.5003, 0.0148], ["N", 0.5112, 0.8386, 0.0122], ["N", 0.5005, 0.3318, 0.0148], ["N", 0.6671, 0.6587, 0.0144], ["N", 0.8349, 0.0038, 0.014], ["N", 0.6676, 0.1727, 0.0139], ["N", 0.8411, 0.5098, 0.0113], ["N", 0.002, 0.847, 0.0156], ["N", 0.0054, 0.3397, 0.0146], ["Ga", 0.1677, 0.6669, 0.056], ["Ga", 0.3336, 0.9982, 0.0557], ["Ga", 0.1672, 0.1672, 0.0568], ["Ga", 0.3337, 0.4999, 0.057], ["Ga", 0.5019, 0.8347, 0.0557], ["Ga", 0.5002, 0.3333, 0.0571], ["Ga", 0.6669, 0.6653, 0.0567], ["Ga", 0.8336, 0.0002, 0.0568], ["Ga", 0.6659, 0.167, 0.0565], ["Ga", 0.8351, 0.5022, 0.0554], ["Ga", 0.9998, 0.8347, 0.0572], ["Ga", 0.0013, 0.3351, 0.0569], ["N", 0.0, 0.5, 0.0707], ["N", 0.1667, 0.8333, 0.0707], ["N", 0.0, 0.0, 0.0707], ["N", 0.1667, 0.3333, 0.0707], ["N", 0.3333, 0.6667, 0.0707], ["N", 0.3333, 0.1667, 0.0707], ["N", 0.5, 0.5, 0.0707], ["N", 0.6667, 0.8333, 0.0707], ["N", 0.5, 0.0, 0.0707], ["N", 0.6667, 0.3333, 0.0707], ["N", 0.8333, 0.6667, 0.0707], ["N", 0.8333, 0.1667, 0.0707], ["Ga", 0.0, 0.5, 0.1135], ["Ga", 0.1667, 0.8333, 0.1135], ["Ga", 0.0, 0.0, 0.1135], ["Ga", 0.1667, 0.3333, 0.1135], ["Ga", 0.3333, 0.6667, 0.1135], ["Ga", 0.3333, 0.1667, 0.1135], ["Ga", 0.5, 0.5, 0.1135], ["Ga", 0.6667, 0.8333, 0.1135], ["Ga", 0.5, 0.0, 0.1135], ["Ga", 0.6667, 0.3333, 0.1135], ["Ga", 0.8333, 0.6667, 0.1135], ["Ga", 0.8333, 0.1667, 0.1135], ["N", 0.1667, 0.6667, 0.1274], ["N", 0.3333, 1.0, 0.1274], ["N", 0.1667, 0.1667, 0.1274], ["N", 0.3333, 0.5, 0.1274], ["N", 0.5, 0.8333, 0.1274], ["N", 0.5, 0.3333, 0.1274], ["N", 0.6667, 0.6667, 0.1274], ["N", 0.8333, 1.0, 0.1274], ["N", 0.6667, 0.1667, 0.1274], ["N", 0.8333, 0.5, 0.1274], ["N", 0.0, 0.8333, 0.1274], ["N", 1.0, 0.3333, 0.1274], ["Ga", 0.1667, 0.6667, 0.1702], ["Ga", 0.3333, 1.0, 0.1702], ["Ga", 0.1667, 0.1667, 0.1702], ["Ga", 0.3333, 0.5, 0.1702], ["Ga", 0.5, 0.8333, 0.1702], ["Ga", 0.5, 0.3333, 0.1702], ["Ga", 0.6667, 0.6667, 0.1702], ["Ga", 0.8333, 1.0, 0.1702], ["Ga", 0.6667, 0.1667, 0.1702], ["Ga", 0.8333, 0.5, 0.1702], ["Ga", 0.0, 0.8333, 0.1702], ["Ga", 1.0, 0.3333, 0.1702], ["N", 0.0, 0.5, 0.1842], ["N", 0.1667, 0.8333, 0.1842], ["N", 0.0, 0.0, 0.1842], ["N", 0.1667, 0.3333, 0.1842], ["N", 0.3333, 0.6667, 0.1842], ["N", 0.3333, 0.1667, 0.1842], ["N", 0.5, 0.5, 0.1842], ["N", 0.6667, 0.8333, 0.1842], ["N", 0.5, 0.0, 0.1842], ["N", 0.6667, 0.3333, 0.1842], ["N", 0.8333, 0.6667, 0.1842], ["N", 0.8333, 0.1667, 0.1842], ["Ga", 0.0, 0.5, 0.2269], ["Ga", 0.1667, 0.8333, 0.2269], ["Ga", 0.0, 0.0, 0.2269], ["Ga", 0.1667, 0.3333, 0.2269], ["Ga", 0.3333, 0.6667, 0.2269], ["Ga", 0.3333, 0.1667, 0.2269], ["Ga", 0.5, 0.5, 0.2269], ["Ga", 0.6667, 0.8333, 0.2269], ["Ga", 0.5, 0.0, 0.2269], ["Ga", 0.6667, 0.3333, 0.2269], ["Ga", 0.8333, 0.6667, 0.2269], ["Ga", 0.8333, 0.1667, 0.2269], ["N", 0.1667, 0.6667, 0.2409], ["N", 0.3333, 1.0, 0.2409], ["N", 0.1667, 0.1667, 0.2409], ["N", 0.3333, 0.5, 0.2409], ["N", 0.5, 0.8333, 0.2409], ["N", 0.5, 0.3333, 0.2409], ["N", 0.6667, 0.6667, 0.2409], ["N", 0.8333, 1.0, 0.2409], ["N", 0.6667, 0.1667, 0.2409], ["N", 0.8333, 0.5, 0.2409], ["N", 0.0, 0.8333, 0.2409], ["N", 1.0, 0.3333, 0.2409], ["H", 0.3333, 1.0, 0.2632], ["H", 0.1667, 0.1667, 0.2632], ["H", 0.3333, 0.5, 0.2632], ["H", 0.5, 0.8333, 0.2632], ["H", 0.6667, 0.6667, 0.2632], ["H", 0.6667, 0.1667, 0.2632], ["H", 0.8333, 0.5, 0.2632], ["H", 0.0, 0.8333, 0.2632], ["H", 1.0, 0.3333, 0.2632], ["Sc", 0.0259, 0.1786, 0.6737], ["O", 0.9248, 0.811, 0.9169], ["O", 0.0239, 0.7471, 0.9676], ["O", 0.6694, 0.1743, 0.8048], ["Sc", 0.8218, 0.3301, 0.6763], ["O", 0.4991, 0.2687, 0.7043], ["O", 0.8806, 0.4001, 0.8446], ["O", 0.8573, 0.2072, 0.9631], ["O", 0.3362, 0.323, 0.7983], ["O", 0.4002, 0.3034, 0.909], ["O", 0.9924, 0.4837, 0.6548], ["Ge", 0.4469, 0.7482, 0.7699], ["O", 0.7507, 0.8212, 0.7032], ["O", 0.7695, 0.7886, 0.9673], ["Sc", 0.9699, 0.9478, 0.8373], ["O", 0.3147, 0.5024, 0.9087], ["Ge", 0.6682, 0.1936, 0.7394], ["O", 0.1787, 0.3505, 0.6517], ["Ge", 0.8493, 0.8286, 0.6706], ["O", 0.3457, 0.153, 0.9615], ["O", 0.2688, 0.9995, 0.7043], ["O", 0.6075, 0.8089, 0.8353], ["O", 0.3921, 0.6541, 0.9622], ["Ge", 0.3253, 0.1749, 0.7144], ["O", 0.1072, 0.0814, 0.8053], ["Ge", 0.4352, 0.193, 0.8843], ["O", 0.0086, 0.8676, 0.6901], ["O", 0.2647, 0.1061, 0.6518], ["O", 0.5692, 0.9198, 0.7812], ["O", 0.9869, 0.3458, 0.705], ["Ge", 0.4999, 0.0433, 0.7926], ["O", 0.4628, 0.4328, 0.6545], ["Ge", 0.9647, 0.7407, 0.8871], ["O", 0.6602, 0.3467, 0.6536], ["Sc", 0.0865, 0.2635, 0.8027], ["Ge", 0.162, 0.5557, 0.8219], ["O", 0.6884, 0.1628, 0.7029], ["O", 0.2733, 0.1495, 0.7499], ["O", 0.7758, 0.6503, 0.7426], ["Ge", 0.7572, 0.4496, 0.8533], ["O", 0.4412, 0.5177, 0.8489], ["O", 0.8045, 0.671, 0.6528], ["O", 0.9098, 0.7862, 0.8122], ["Ge", 0.0936, 0.6776, 0.9412], ["O", 0.2929, 0.6793, 0.8512], ["O", 0.7082, 0.8592, 0.6525], ["Sc", 0.8257, 0.3787, 0.7968], ["O", 0.8199, 0.0026, 0.9212], ["O", 0.808, 0.603, 0.8724], ["O", 0.0726, 0.2321, 0.8904], ["Ge", 0.4437, 0.6712, 0.8382], ["O", 0.2883, 0.5244, 0.7], ["Ge", 0.4043, 0.8089, 0.675], ["O", 0.915, 0.5742, 0.7761], ["O", 0.363, 0.0791, 0.8042], ["Sc", 0.7202, 0.224, 0.9382], ["O", 0.0819, 0.2534, 0.759], ["Sc", 0.2814, 0.8723, 0.8476], ["Sc", 0.6929, 0.0125, 0.8247], ["Ge", 0.9555, 0.2219, 0.7342], ["O", 0.0139, 0.0472, 0.9591], ["O", 0.5019, 0.0912, 0.7542], ["O", 0.6515, 0.3509, 0.9591], ["O", 0.1798, 0.3505, 0.9593], ["Sc", 0.4408, 0.9418, 0.9212], ["O", 0.5416, 0.6782, 0.7533], ["Ge", 0.3379, 0.4958, 0.9453], ["O", 0.042, 0.5148, 0.9572], ["O", 0.164, 0.8174, 0.6485], ["O", 0.547, 0.8625, 0.8999], ["O", 0.846, 0.1723, 0.6544], ["Ge", 0.6039, 0.4213, 0.6829], ["O", 0.7357, 0.368, 0.7526], ["Ge", 0.2668, 0.1469, 0.7874], ["O", 0.977, 0.0013, 0.6509], ["Sc", 0.1938, 0.8095, 0.7334], ["O", 0.0405, 0.433, 0.7962], ["O", 0.31, 0.75, 0.7535], ["O", 0.5057, 0.9662, 0.6542], ["O", 0.5885, 0.3162, 0.8637], ["O", 0.6944, 0.4507, 0.8175], ["Ge", 0.4775, 0.2924, 0.9431], ["O", 0.5246, 0.844, 0.7025], ["Ge", 0.6487, 0.675, 0.7258], ["O", 0.2501, 0.762, 0.6939], ["Ge", 0.169, 0.9459, 0.6707], ["O", 0.4575, 0.943, 0.8262], ["O", 0.8268, 0.8953, 0.8685], ["Ge", 0.7181, 0.9403, 0.8875], ["O", 0.8084, 0.1821, 0.7561], ["Sc", 0.2699, 0.3644, 0.8779], ["O", 0.4694, 0.4518, 0.9588], ["O", 0.5327, 0.182, 0.9167], ["Ge", 0.8488, 0.5433, 0.7368], ["Ge", 0.8808, 0.9036, 0.9404], ["O", 0.0215, 0.6133, 0.7225], ["O", 0.2373, 0.253, 0.6967], ["Ge", 0.0126, 0.7373, 0.7935], ["Sc", 0.9316, 0.2608, 0.867], ["O", 0.1208, 0.8579, 0.7682], ["O", 0.8723, 0.2802, 0.9084], ["O", 0.9061, 0.085, 0.7082], ["O", 0.7715, 0.4688, 0.6997], ["O", 0.7326, 0.0841, 0.8668], ["Sc", 0.1262, 0.5528, 0.6903], ["O", 0.1245, 0.7016, 0.8184], ["O", 0.2675, 0.8093, 0.9408], ["O", 0.3659, 0.0072, 0.8813], ["O", 0.0421, 0.653, 0.9041], ["O", 0.3335, 0.23, 0.8573], ["Sc", 0.9976, 0.225, 0.9322], ["Sc", 0.48, 0.3761, 0.8293], ["O", 0.0782, 0.8642, 0.8615], ["O", 0.3553, 0.6291, 0.8017], ["O", 0.1465, 0.4026, 0.8422], ["O", 0.5501, 0.5314, 0.7021], ["Sc", 0.6992, 0.9853, 0.6861], ["Ge", 0.3254, 0.4237, 0.6779], ["O", 0.5602, 0.03, 0.9571], ["O", 0.3447, 0.6644, 0.6512], ["O", 0.9112, 0.1272, 0.8249]]}, "structure_after_r2scan": {"lattice_angstrom": [[9.567, 5.524, 0.0], [-9.567, 5.524, 0.0], [0.0, 0.0, 45.784]], "sites_fractional": [["Ga", 0.999, 0.4991, 0.6155], ["Ga", 0.164, 0.8295, 0.6099], ["Ga", 0.9949, 0.9994, 0.6101], ["Ga", 0.1666, 0.3357, 0.6108], ["Ga", 0.3342, 0.667, 0.6118], ["Ga", 0.3217, 0.1545, 0.6141], ["Ga", 0.4935, 0.4925, 0.6136], ["Ga", 0.6673, 0.8327, 0.6135], ["Ga", 0.4966, 0.9931, 0.6147], ["Ga", 0.6597, 0.3333, 0.6135], ["Ga", 0.829, 0.6646, 0.6138], ["Ga", 0.8314, 0.1645, 0.6136], ["N", 0.1636, 0.6606, 0.5986], ["N", 0.3345, 0.9973, 0.5985], ["N", 0.1634, 0.1663, 0.5982], ["N", 0.3341, 0.4997, 0.5985], ["N", 0.502, 0.8326, 0.5986], ["N", 0.4906, 0.3252, 0.5998], ["N", 0.6596, 0.6606, 0.5997], ["N", 0.829, 0.0002, 0.5976], ["N", 0.663, 0.1657, 0.6011], ["N", 0.8312, 0.4986, 0.6002], ["N", 0.9949, 0.8311, 0.5983], ["N", 0.997, 0.3327, 0.5993], ["Ga", 0.1658, 0.6648, 0.5561], ["Ga", 0.3347, 0.0005, 0.5562], ["Ga", 0.1668, 0.1668, 0.5558], ["Ga", 0.3342, 0.5004, 0.5559], ["Ga", 0.5009, 0.8339, 0.5563], ["Ga", 0.4985, 0.3321, 0.5567], ["Ga", 0.6655, 0.666, 0.5567], ["Ga", 0.8322, 0.0003, 0.5557], ["Ga", 0.6659, 0.1662, 0.5572], ["Ga", 0.8337, 0.5002, 0.557], ["Ga", 0.9987, 0.8326, 0.5558], ["Ga", 0.9991, 0.3335, 0.5565], ["N", 0.0, 0.5, 0.5421], ["N", 0.1667, 0.8333, 0.5421], ["N", 0.0, 0.0, 0.5421], ["N", 0.1667, 0.3333, 0.5421], ["N", 0.3333, 0.6667, 0.5421], ["N", 0.3333, 0.1667, 0.5421], ["N", 0.5, 0.5, 0.5421], ["N", 0.6667, 0.8333, 0.5421], ["N", 0.5, 0.0, 0.5421], ["N", 0.6667, 0.3333, 0.5421], ["N", 0.8333, 0.6667, 0.5421], ["N", 0.8333, 0.1667, 0.5421], ["Ga", 0.0, 0.5, 0.4994], ["Ga", 0.1667, 0.8333, 0.4994], ["Ga", 0.0, 0.0, 0.4994], ["Ga", 0.1667, 0.3333, 0.4994], ["Ga", 0.3333, 0.6667, 0.4994], ["Ga", 0.3333, 0.1667, 0.4994], ["Ga", 0.5, 0.5, 0.4994], ["Ga", 0.6667, 0.8333, 0.4994], ["Ga", 0.5, 0.0, 0.4994], ["Ga", 0.6667, 0.3333, 0.4994], ["Ga", 0.8333, 0.6667, 0.4994], ["Ga", 0.8333, 0.1667, 0.4994], ["N", 0.1667, 0.6667, 0.4854], ["N", 0.3333, 1.0, 0.4854], ["N", 0.1667, 0.1667, 0.4854], ["N", 0.3333, 0.5, 0.4854], ["N", 0.5, 0.8333, 0.4854], ["N", 0.5, 0.3333, 0.4854], ["N", 0.6667, 0.6667, 0.4854], ["N", 0.8333, 1.0, 0.4854], ["N", 0.6667, 0.1667, 0.4854], ["N", 0.8333, 0.5, 0.4854], ["N", 0.0, 0.8333, 0.4854], ["N", 1.0, 0.3333, 0.4854], ["Ga", 0.1667, 0.6667, 0.4426], ["Ga", 0.3333, 1.0, 0.4426], ["Ga", 0.1667, 0.1667, 0.4426], ["Ga", 0.3333, 0.5, 0.4426], ["Ga", 0.5, 0.8333, 0.4426], ["Ga", 0.5, 0.3333, 0.4426], ["Ga", 0.6667, 0.6667, 0.4426], ["Ga", 0.8333, 1.0, 0.4426], ["Ga", 0.6667, 0.1667, 0.4426], ["Ga", 0.8333, 0.5, 0.4426], ["Ga", 0.0, 0.8333, 0.4426], ["Ga", 1.0, 0.3333, 0.4426], ["N", 0.0, 0.5, 0.4287], ["N", 0.1667, 0.8333, 0.4287], ["N", 0.0, 0.0, 0.4287], ["N", 0.1667, 0.3333, 0.4287], ["N", 0.3333, 0.6667, 0.4287], ["N", 0.3333, 0.1667, 0.4287], ["N", 0.5, 0.5, 0.4287], ["N", 0.6667, 0.8333, 0.4287], ["N", 0.5, 0.0, 0.4287], ["N", 0.6667, 0.3333, 0.4287], ["N", 0.8333, 0.6667, 0.4287], ["N", 0.8333, 0.1667, 0.4287], ["Ga", 0.0, 0.5, 0.3859], ["Ga", 0.1667, 0.8333, 0.3859], ["Ga", 0.0, 0.0, 0.3859], ["Ga", 0.1667, 0.3333, 0.3859], ["Ga", 0.3333, 0.6667, 0.3859], ["Ga", 0.3333, 0.1667, 0.3859], ["Ga", 0.5, 0.5, 0.3859], ["Ga", 0.6667, 0.8333, 0.3859], ["Ga", 0.5, 0.0, 0.3859], ["Ga", 0.6667, 0.3333, 0.3859], ["Ga", 0.8333, 0.6667, 0.3859], ["Ga", 0.8333, 0.1667, 0.3859], ["N", 0.1667, 0.6667, 0.3719], ["N", 0.3333, 1.0, 0.3719], ["N", 0.1667, 0.1667, 0.3719], ["N", 0.3333, 0.5, 0.3719], ["N", 0.5, 0.8333, 0.3719], ["N", 0.5, 0.3333, 0.3719], ["N", 0.6667, 0.6667, 0.3719], ["N", 0.8333, 1.0, 0.3719], ["N", 0.6667, 0.1667, 0.3719], ["N", 0.8333, 0.5, 0.3719], ["N", 0.0, 0.8333, 0.3719], ["N", 1.0, 0.3333, 0.3719], ["H", 0.3333, 1.0, 0.3497], ["H", 0.1667, 0.1667, 0.3497], ["H", 0.3333, 0.5, 0.3497], ["H", 0.5, 0.8333, 0.3497], ["H", 0.6667, 0.6667, 0.3497], ["H", 0.6667, 0.1667, 0.3497], ["H", 0.8333, 0.5, 0.3497], ["H", 0.0, 0.8333, 0.3497], ["H", 1.0, 0.3333, 0.3497], ["Ga", 0.0074, 0.5001, 0.9984], ["Ga", 0.1708, 0.8336, 0.9966], ["Ga", 0.0038, 0.0072, 0.9992], ["Ga", 0.1712, 0.3358, 0.0004], ["Ga", 0.3409, 0.6685, 0.9998], ["Ga", 0.3354, 0.1635, 0.0014], ["Ga", 0.5037, 0.4979, 0.0007], ["Ga", 0.6751, 0.8303, 0.9994], ["Ga", 0.5094, 0.0038, 0.9981], ["Ga", 0.6688, 0.3381, 0.001], ["Ga", 0.8528, 0.6761, 0.9995], ["Ga", 0.8371, 0.1703, 0.0021], ["N", 0.1727, 0.6692, 0.0129], ["N", 0.338, 0.9961, 0.013], ["N", 0.1705, 0.1696, 0.0137], ["N", 0.3387, 0.5003, 0.0145], ["N", 0.5093, 0.8361, 0.0127], ["N", 0.5017, 0.3326, 0.0149], ["N", 0.6742, 0.6615, 0.0136], ["N", 0.8356, 0.0018, 0.0141], ["N", 0.6697, 0.1718, 0.0143], ["N", 0.8405, 0.502, 0.013], ["N", 0.0112, 0.8471, 0.0147], ["N", 0.0069, 0.3371, 0.0146], ["Ga", 0.1674, 0.6676, 0.0558], ["Ga", 0.3333, 0.998, 0.0559], ["Ga", 0.1666, 0.1667, 0.0565], ["Ga", 0.3338, 0.4999, 0.0568], ["Ga", 0.5016, 0.8342, 0.0559], ["Ga", 0.5002, 0.3334, 0.0571], ["Ga", 0.6678, 0.6657, 0.0564], ["Ga", 0.8338, 0.9999, 0.0566], ["Ga", 0.6663, 0.167, 0.0567], ["Ga", 0.8347, 0.5005, 0.0562], ["Ga", 0.002, 0.8358, 0.0567], ["Ga", 0.0013, 0.3347, 0.0568], ["N", 0.0, 0.5, 0.0707], ["N", 0.1667, 0.8333, 0.0707], ["N", 0.0, 0.0, 0.0707], ["N", 0.1667, 0.3333, 0.0707], ["N", 0.3333, 0.6667, 0.0707], ["N", 0.3333, 0.1667, 0.0707], ["N", 0.5, 0.5, 0.0707], ["N", 0.6667, 0.8333, 0.0707], ["N", 0.5, 0.0, 0.0707], ["N", 0.6667, 0.3333, 0.0707], ["N", 0.8333, 0.6667, 0.0707], ["N", 0.8333, 0.1667, 0.0707], ["Ga", 0.0, 0.5, 0.1135], ["Ga", 0.1667, 0.8333, 0.1135], ["Ga", 0.0, 0.0, 0.1135], ["Ga", 0.1667, 0.3333, 0.1135], ["Ga", 0.3333, 0.6667, 0.1135], ["Ga", 0.3333, 0.1667, 0.1135], ["Ga", 0.5, 0.5, 0.1135], ["Ga", 0.6667, 0.8333, 0.1135], ["Ga", 0.5, 0.0, 0.1135], ["Ga", 0.6667, 0.3333, 0.1135], ["Ga", 0.8333, 0.6667, 0.1135], ["Ga", 0.8333, 0.1667, 0.1135], ["N", 0.1667, 0.6667, 0.1274], ["N", 0.3333, 1.0, 0.1274], ["N", 0.1667, 0.1667, 0.1274], ["N", 0.3333, 0.5, 0.1274], ["N", 0.5, 0.8333, 0.1274], ["N", 0.5, 0.3333, 0.1274], ["N", 0.6667, 0.6667, 0.1274], ["N", 0.8333, 1.0, 0.1274], ["N", 0.6667, 0.1667, 0.1274], ["N", 0.8333, 0.5, 0.1274], ["N", 0.0, 0.8333, 0.1274], ["N", 1.0, 0.3333, 0.1274], ["Ga", 0.1667, 0.6667, 0.1702], ["Ga", 0.3333, 1.0, 0.1702], ["Ga", 0.1667, 0.1667, 0.1702], ["Ga", 0.3333, 0.5, 0.1702], ["Ga", 0.5, 0.8333, 0.1702], ["Ga", 0.5, 0.3333, 0.1702], ["Ga", 0.6667, 0.6667, 0.1702], ["Ga", 0.8333, 1.0, 0.1702], ["Ga", 0.6667, 0.1667, 0.1702], ["Ga", 0.8333, 0.5, 0.1702], ["Ga", 0.0, 0.8333, 0.1702], ["Ga", 1.0, 0.3333, 0.1702], ["N", 0.0, 0.5, 0.1842], ["N", 0.1667, 0.8333, 0.1842], ["N", 0.0, 0.0, 0.1842], ["N", 0.1667, 0.3333, 0.1842], ["N", 0.3333, 0.6667, 0.1842], ["N", 0.3333, 0.1667, 0.1842], ["N", 0.5, 0.5, 0.1842], ["N", 0.6667, 0.8333, 0.1842], ["N", 0.5, 0.0, 0.1842], ["N", 0.6667, 0.3333, 0.1842], ["N", 0.8333, 0.6667, 0.1842], ["N", 0.8333, 0.1667, 0.1842], ["Ga", 0.0, 0.5, 0.2269], ["Ga", 0.1667, 0.8333, 0.2269], ["Ga", 0.0, 0.0, 0.2269], ["Ga", 0.1667, 0.3333, 0.2269], ["Ga", 0.3333, 0.6667, 0.2269], ["Ga", 0.3333, 0.1667, 0.2269], ["Ga", 0.5, 0.5, 0.2269], ["Ga", 0.6667, 0.8333, 0.2269], ["Ga", 0.5, 0.0, 0.2269], ["Ga", 0.6667, 0.3333, 0.2269], ["Ga", 0.8333, 0.6667, 0.2269], ["Ga", 0.8333, 0.1667, 0.2269], ["N", 0.1667, 0.6667, 0.2409], ["N", 0.3333, 1.0, 0.2409], ["N", 0.1667, 0.1667, 0.2409], ["N", 0.3333, 0.5, 0.2409], ["N", 0.5, 0.8333, 0.2409], ["N", 0.5, 0.3333, 0.2409], ["N", 0.6667, 0.6667, 0.2409], ["N", 0.8333, 1.0, 0.2409], ["N", 0.6667, 0.1667, 0.2409], ["N", 0.8333, 0.5, 0.2409], ["N", 0.0, 0.8333, 0.2409], ["N", 1.0, 0.3333, 0.2409], ["H", 0.3333, 1.0, 0.2632], ["H", 0.1667, 0.1667, 0.2632], ["H", 0.3333, 0.5, 0.2632], ["H", 0.5, 0.8333, 0.2632], ["H", 0.6667, 0.6667, 0.2632], ["H", 0.6667, 0.1667, 0.2632], ["H", 0.8333, 0.5, 0.2632], ["H", 0.0, 0.8333, 0.2632], ["H", 1.0, 0.3333, 0.2632], ["Sc", 0.0249, 0.1752, 0.6732], ["O", 0.8896, 0.7972, 0.9168], ["O", 0.9776, 0.7239, 0.9668], ["O", 0.6674, 0.1691, 0.8079], ["Sc", 0.8152, 0.3275, 0.677], ["O", 0.4972, 0.2728, 0.7056], ["O", 0.8783, 0.3961, 0.8458], ["O", 0.8526, 0.2034, 0.963], ["O", 0.3163, 0.3398, 0.7994], ["O", 0.4017, 0.3034, 0.9094], ["O", 0.9887, 0.4815, 0.656], ["Ge", 0.4447, 0.7526, 0.7723], ["O", 0.7529, 0.8213, 0.7043], ["O", 0.7264, 0.7954, 0.9632], ["Sc", 0.9697, 0.9537, 0.8371], ["O", 0.3201, 0.5048, 0.9083], ["Ge", 0.6622, 0.1861, 0.7399], ["O", 0.1757, 0.3488, 0.6516], ["Ge", 0.8482, 0.8278, 0.6711], ["O", 0.3454, 0.153, 0.9618], ["O", 0.2689, 0.0016, 0.7049], ["O", 0.5729, 0.8313, 0.8452], ["O", 0.3758, 0.6517, 0.9613], ["Ge", 0.3223, 0.1771, 0.7145], ["O", 0.1221, 0.0823, 0.8067], ["Ge", 0.4293, 0.1883, 0.8846], ["O", 0.0092, 0.8716, 0.6904], ["O", 0.2646, 0.1065, 0.6524], ["O", 0.5584, 0.9163, 0.7884], ["O", 0.9719, 0.3483, 0.7079], ["Ge", 0.4939, 0.0581, 0.7947], ["O", 0.4612, 0.4368, 0.6553], ["Ge", 0.9531, 0.74, 0.8891], ["O", 0.6569, 0.3487, 0.6544], ["Sc", 0.0938, 0.2703, 0.8026], ["Ge", 0.1483, 0.5509, 0.824], ["O", 0.6805, 0.158, 0.7033], ["O", 0.268, 0.1456, 0.7501], ["O", 0.766, 0.6439, 0.7446], ["Ge", 0.753, 0.4419, 0.8548], ["O", 0.4422, 0.521, 0.8492], ["O", 0.8053, 0.6701, 0.6535], ["O", 0.9039, 0.7892, 0.8125], ["Ge", 0.0765, 0.6766, 0.9443], ["O", 0.2768, 0.6715, 0.8532], ["O", 0.7071, 0.857, 0.653], ["Sc", 0.8225, 0.3793, 0.798], ["O", 0.8138, 0.0102, 0.9172], ["O", 0.8048, 0.5851, 0.8775], ["O", 0.0754, 0.2333, 0.8911], ["Ge", 0.431, 0.6689, 0.8405], ["O", 0.2767, 0.5199, 0.7007], ["Ge", 0.4011, 0.804, 0.6756], ["O", 0.9065, 0.5708, 0.7772], ["O", 0.4362, 0.1897, 0.8003], ["Sc", 0.7165, 0.2164, 0.9374], ["O", 0.0744, 0.2491, 0.7594], ["Sc", 0.2502, 0.8532, 0.8519], ["Sc", 0.7095, 0.0176, 0.8231], ["Ge", 0.9476, 0.2181, 0.7348], ["O", 0.9972, 0.0367, 0.9582], ["O", 0.4975, 0.0779, 0.7552], ["O", 0.6498, 0.3458, 0.9594], ["O", 0.1776, 0.3484, 0.959], ["Sc", 0.4232, 0.9436, 0.9254], ["O", 0.5502, 0.6938, 0.7556], ["Ge", 0.3359, 0.4951, 0.945], ["O", 0.0344, 0.5127, 0.9578], ["O", 0.1634, 0.8167, 0.6491], ["O", 0.5386, 0.884, 0.9032], ["O", 0.8428, 0.1713, 0.6549], ["Ge", 0.6011, 0.4249, 0.6838], ["O", 0.7348, 0.3608, 0.7536], ["Ge", 0.2769, 0.1712, 0.7873], ["O", 0.9747, 0.0007, 0.6507], ["Sc", 0.1964, 0.8138, 0.7348], ["O", 0.0346, 0.4296, 0.7972], ["O", 0.3101, 0.7483, 0.7539], ["O", 0.5009, 0.9621, 0.6548], ["O", 0.5836, 0.3071, 0.864], ["O", 0.6966, 0.4541, 0.8194], ["Ge", 0.4776, 0.2922, 0.9433], ["O", 0.5238, 0.8399, 0.7026], ["Ge", 0.6462, 0.6776, 0.727], ["O", 0.2482, 0.7606, 0.6947], ["Ge", 0.1699, 0.9459, 0.6712], ["O", 0.3684, 0.9418, 0.8192], ["O", 0.812, 0.8976, 0.8653], ["Ge", 0.6955, 0.9374, 0.8843], ["O", 0.7959, 0.163, 0.7564], ["Sc", 0.271, 0.3655, 0.8775], ["O", 0.4672, 0.4513, 0.9591], ["O", 0.5265, 0.1748, 0.9172], ["Ge", 0.8433, 0.5409, 0.7378], ["Ge", 0.8538, 0.9022, 0.9389], ["O", 0.0184, 0.619, 0.7243], ["O", 0.2348, 0.2555, 0.697], ["Ge", 0.0044, 0.7341, 0.7947], ["Sc", 0.9317, 0.2592, 0.8677], ["O", 0.1238, 0.8524, 0.7706], ["O", 0.874, 0.2832, 0.9085], ["O", 0.9056, 0.0875, 0.7077], ["O", 0.7671, 0.468, 0.701], ["O", 0.7292, 0.0912, 0.8647], ["Sc", 0.1154, 0.5517, 0.6929], ["O", 0.0947, 0.6837, 0.8225], ["O", 0.2426, 0.8216, 0.9545], ["O", 0.3477, 0.0003, 0.884], ["O", 0.0662, 0.6887, 0.9059], ["O", 0.332, 0.2304, 0.8576], ["Sc", 0.9951, 0.2211, 0.932], ["Sc", 0.4775, 0.3678, 0.8279], ["O", 0.0636, 0.8622, 0.8633], ["O", 0.3525, 0.6344, 0.8038], ["O", 0.1399, 0.4006, 0.8436], ["O", 0.5462, 0.5342, 0.7033], ["Sc", 0.6964, 0.984, 0.6861], ["Ge", 0.3207, 0.427, 0.6778], ["O", 0.5524, 0.0288, 0.9587], ["O", 0.3501, 0.6614, 0.6515], ["O", 0.9199, 0.1246, 0.8249]]}, "definitions": "The barrier for holes is the channel's valence edge less the insulator's, and that for electrons is the insulator's conduction edge less the channel's. By our own rule, the glass's valence edge passes over one filled level for every 20 anions, which in oxides usually puts it 0.2 to 0.7 eV under the highest, and with nitrogen can put it further. Its conduction edge passes over up to as many empty levels that are spread over fewer than ten atoms.", "run_times": ["r²SCAN and HSE06 on the channel's crystal (4 atoms): 11 s on 16 vCPUs (Intel Xeon).", "melt, quench and vibrations of the glass with PET-MAD, 6 runs (112 atoms): 1,187 to 1,273 s each on 4 vCPUs (Intel Xeon).", "r²SCAN relaxation of the glass in the DFT code, 6 runs (112 atoms): 120 to 561 s each on 16 vCPUs (AMD EPYC).", "levels of the glass in the DFT code, once with HSE06 and twice with dielectric-dependent PBE0, 6 runs (112 atoms): 342 to 912 s each on 16 vCPUs (AMD EPYC, Intel Xeon).", "melt and quench of the insulator on the channel with PET-MAD, 10 runs (289 atoms): 806 to 1,917 s each on 16 vCPUs (AMD EPYC, Intel Xeon).", "r²SCAN relaxation of the stack in the DFT code, 10 runs (379 atoms): 399 to 1,621 s each on 16 vCPUs (AMD EPYC, Intel Xeon)."]}